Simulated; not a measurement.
{"formula": "Ba2ZnF6", "space_group": "Cmce", "property": "Seebeck coefficient against doping and temperature", "of": {"carriers": "electrons"}, "method": {"name": "Boltzmann equation at a constant relaxation time, on r²SCAN's bands with spin–orbit coupling", "program": "The DFT code and BoltzTraP2 26.3.1", "known_error": "In our only tests with gaps over 1 eV in r²SCAN, on three oxides and TiCoSb, whose gaps reach 2.2 eV, it fell short of all 14 measured coefficients, typically by a third. Our checks add no k-points between the lines that a note describes, so a value can occasionally be off by several times what they show, above all where many bands cross near an edge, as in a supercell."}, "notes": ["Each mass is that of one parabolic band with as many electrons and the same conductivity or Seebeck coefficient.", "The values without an axis are for grains of all orientations side by side.", "While one sign of carrier conducts, the coefficient depends on how the relaxation time changes with energy, and not on its length. The second set of values has scattering in proportion to the density of states, which in doped crystals missed measurements by more, nearly always falling short, and sometimes had the wrong sign.", "The highest power factor is sought among the dopings of 10¹⁷ to 10²¹ per cm³ that give the coefficient the carriers' own sign, and leave the Fermi level within 0.5 eV of the gap.", "Doping only moves the Fermi level in the static crystal's bands, which is crude at 10²¹ per cm³. Phonon drag and polarons are left out, and whether the crystal can be so doped or so heated isn't calculated.", "The remaining notes are on the crystal's structure and ground state.", "The gap of a halide in r²SCAN is typically 25 to 35% too narrow, by our tests."], "values": {"net_doping_per_cm3": [1e+18, 1e+19, 1e+20, 1e+21], "seebeck_coefficient_microvolt_per_K": {"300 K": [-430, -238, -83, -20], "600 K": [-522, -326, -147, -39], "900 K": [-577, -380, -193, -58]}, "seebeck_coefficient_with_scattering_by_density_of_states_microvolt_per_K": {"300 K": [-384, -194, -52, -16], "600 K": [-470, -275, -100, -26], "900 K": [-521, -324, -139, -37]}, "seebeck_coefficient_by_axis_microvolt_per_K": {"a": {"300 K": [-427, -234, -77, 13], "600 K": [-511, -314, -130, 17], "900 K": [-553, -355, -163, 13]}, "b": {"300 K": [-432, -239, -85, -23], "600 K": [-526, -330, -152, -46], "900 K": [-584, -387, -201, -66]}, "c": {"300 K": [-432, -239, -85, -23], "600 K": [-526, -330, -152, -45], "900 K": [-584, -387, -201, -65]}}, "conductivity_over_relaxation_time_1e18_per_ohm_m_s": {"300 K": [0.045, 0.45, 4.3, 29], "600 K": [0.043, 0.43, 4.1, 29], "900 K": [0.04, 0.4, 3.9, 29]}, "conductivity_over_relaxation_time_by_axis_1e18_per_ohm_m_s": {"a": {"300 K": [0.036, 0.36, 3.2, 8.9], "600 K": [0.033, 0.32, 2.9, 8.8], "900 K": [0.028, 0.28, 2.5, 8.4]}, "b": {"300 K": [0.049, 0.49, 4.8, 40], "600 K": [0.048, 0.48, 4.6, 39], "900 K": [0.046, 0.46, 4.5, 39]}, "c": {"300 K": [0.049, 0.49, 4.8, 40], "600 K": [0.048, 0.48, 4.7, 39], "900 K": [0.046, 0.46, 4.5, 39]}}, "fermi_level_above_the_conduction_band_bottom_eV": {"300 K": [-0.06, 0.0, 0.12, 0.47], "600 K": [-0.18, -0.06, 0.1, 0.47], "900 K": [-0.33, -0.15, 0.06, 0.46]}, "conductivity_mass_in_electron_masses": {"300 K": [0.63, 0.63, 0.66, 0.96], "600 K": [0.66, 0.66, 0.69, 0.97], "900 K": [0.7, 0.7, 0.73, 0.98]}, "seebeck_mass_in_electron_masses": {"300 K": [0.61, 0.61, 0.63, 0.66], "600 K": [0.62, 0.63, 0.64, 0.66], "900 K": [0.64, 0.64, 0.65, 0.65]}, "highest_power_factor_over_relaxation_time_1e10_W_per_m_K2_s": {"300 K": 3.2, "600 K": 8.8, "900 K": 15}, "doping_at_that_power_factor_per_cm3": {"300 K": 4e+19, "600 K": 1e+20, "900 K": 2e+20}, "seebeck_coefficient_at_that_power_factor_microvolt_per_K": {"300 K": -136, "600 K": -137, "900 K": -144}, "gap_of_these_bands_eV": 5.77}, "structure": {"cell": {"a": 16.207, "b": 5.787, "c": 5.787}, "sites": [["Ba", "8d", 0.3491, 0, 0], ["Zn", "4a", 0, 0, 0], ["F", "8d", 0.1192, 0, 0], ["F", "8e", 0.25, 0.2483, 0.25], ["F", "8f", 0, 0.1968, 0.6968]], "relaxed_in": "r²SCAN", "starting_structure": "a guess, made by putting other elements into another crystal's structure, and relaxing or resizing it with learned potentials"}, "ground_state": {"method": "r²SCAN", "program": "dft", "energy_above_hull_meV_per_atom": 0, "magnetic_order": "none"}, "notes_on_the_results": {"notes": ["The bands have a gap of 5.77 eV, against a gap of 5.77 eV without spin–orbit coupling.", "Within 0.3 eV of their bottom, the conduction bands have minima at Γ (one valley).", "The sums count the calculated bands' states within 1.2 eV of the band edges, with BoltzTraP2's limit on the Fermi function's argument (fd._FD_XMAX) set to 60. For the second set, our script finds the mean squared velocity at each energy in bins of 0.005 meV, on up to eight randomly shifted k-meshes.", "BoltzTraP2 interpolated the bands from 458 k-points that symmetry leaves distinct, and misses further points near the edges by about 1 meV. The crystal's lattice planes lie up to 8.1 Å apart, so each k-point near a band edge was put on a line of 16 across the zone, at right angles to those planes. As a check, the sums were repeated with lines of half as many, and with a Fourier series that is smoother from one line to the next, each time with other random shifts. That changes the given tables of Seebeck coefficients and conductivities by 1% or less, with a coefficient's size taken as at least 86 μV/K and at most 500."]}, "run_times": {"this_property": ["r²SCAN+SOC single point with band energies, 3 runs (18 atoms, 36 k-points): from 10 s (bands at 21 k-points) to 34 s (bands at 154 k-points) on 16 vCPUs (AMD EPYC), summing to 65 s.", "r²SCAN+SOC single point with band energies, 2 runs (18 atoms, 36 k-points): 71 s (bands at 139 k-points) and 2.0 min (bands at 138 k-points) on 16 vCPUs (Intel Xeon).", "BoltzTraP2, band interpolation and Boltzmann transport, 3 runs (18 atoms, 9 bands): from 17 s to 20 s (both of those: 458 irreducible k-points) on 4 vCPUs (AMD EPYC), summing to 55 s.", "BoltzTraP2, band interpolation and search for valleys (18 atoms, 9 bands, 187 irreducible k-points): 2 s on 4 vCPUs (Intel Xeon).", "Together these used 72 vCPU-minutes."]}}